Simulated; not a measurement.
{"formula": "BaMg2In4Ga", "space_group": "R-3m", "property": "electric field gradients and quadrupole couplings", "method": {"name": "r²SCAN", "program": "dft", "known_error": "In our tests on 74 crystals, 83 quadrupole couplings of various elements lay typically 10% from the measured ones, and within 25% four times in five, though small ones can be far off."}, "notes": ["The gradients are for atoms at rest. Vzz is the tensor's principal value of largest size. A coupling is the size of eQVzz/h, for the isotope's tabulated quadrupole moment Q (Stone, IAEA, INDC(NDS)-0833, 2021). A site's number counts its element's sites in the structure's order.", "Spin–orbit coupling is left out, which can move the gradients at and beside In. In our tests it moved some heavy elements' by next to nothing, and Bi's in Bi₂Se₃ by over half."], "caution": "Some of these results are doubtful; see the notes after them.", "values": {"sites": {"Ba": {"Vzz_1e21_V_per_m2": -3.33, "asymmetry": 0.0, "isotope": "137Ba", "quadrupole_coupling_size_MHz": 19.0, "highest_NQR_line_MHz": 9.5}, "Mg": {"Vzz_1e21_V_per_m2": 0.34, "asymmetry": 0.0, "isotope": "25Mg", "quadrupole_coupling_size_MHz": 1.64, "highest_NQR_line_MHz": 0.493}, "In1": {"Vzz_1e21_V_per_m2": -5.51, "asymmetry": 0.0, "isotope": "115In", "quadrupole_coupling_size_MHz": 103, "highest_NQR_line_MHz": 17.2}, "In2": {"Vzz_1e21_V_per_m2": -0.29, "asymmetry": 0.0, "isotope": "115In", "quadrupole_coupling_size_MHz": 5.47, "highest_NQR_line_MHz": 0.912}, "Ga": {"Vzz_1e21_V_per_m2": -8.4, "asymmetry": 0.0, "Vzz_axis": "along c (towards a neighbouring In)", "isotope": "69Ga", "quadrupole_coupling_size_MHz": 34.7, "highest_NQR_line_MHz": 17.4}}}, "structure": {"cell": {"a": 5.091, "c": 29.379}, "sites": [["Ba", "3a", 0, 0, 0], ["Mg", "6c", 0, 0, 0.2353], ["In", "6c", 0, 0, 0.1301], ["In", "6c", 0, 0, 0.4053], ["Ga", "3b", 0, 0, 0.5]], "relaxed_in": "r²SCAN", "starting_structure": "a calculated one from the Alexandria database"}, "ground_state": {"method": "r²SCAN", "program": "dft", "energy_above_hull_meV_per_atom": 144, "magnetic_order": "none"}, "notes_on_the_results": {"notes": ["By Löwdin's projections, Ga's p orbital along the axis of Vzz holds 0.77 electrons, and the two across it 0.63 each on average. These counts move charge from anions to cations, so they compare only between sites with like neighbours, and to about 0.03 electron. In our tests an imbalance of under 0.2 electron followed the gradient poorly.", "At Ba, Mg, In1 and In2, a coarser mesh of k-points may change the gradient by up to a quarter, or by 0.04 × 10²¹ V/m² where it is small."]}, "run_times": {"this_property": ["r²SCAN single point with electric field gradients, 2 runs (8 atoms): 13 s (1,323 k-points) and 17 s (2,048 k-points) on 16 vCPUs (Intel Xeon).", "r²SCAN single point (8 atoms, 400 k-points): 10 s on 4 vCPUs (AMD EPYC).", "Together these used 8.7 vCPU-minutes."]}}